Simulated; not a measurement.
{"material": "amorphous Si₆₇N₃₃ at 2.565 g/cm³", "family": "covalent amorphous films", "design": {"base": "Si", "second": "N", "second_percent": 33, "third": null, "third_percent": 0, "fourth": null, "fourth_percent": 0, "packing": 97}, "nominal_atomic_percent": {"N": 33.0, "Si": 67.0}, "method": "One cell of this glass, which learned potentials quenched from the melt and DFT then relaxed. One cell's values scatter about the glass's. Springs hindered gas molecules from forming while it was hot, and where there is Si they also hinder any O from bonding to C or H. The density is an input. So fast a quench leaves far more dangling bonds than a real film has, and the composition may really crystallise or unmix. VASP then calculated the cells in r²SCAN+rVV10 at one k-point, without spin. A cell counts as relaxed if no force is over 0.15 eV/Å. A learned potential proposes how the ions follow a strain or a field, and directions in which it slides are pinned. That can leave one cell's modulus a fifth too high. The moduli are Voigt's averages, an upper bound. Neighbours are counted within 0.4 Å of the sum of their covalent radii but not across four-membered rings, and their means are over the atoms other than hydrogen. The mean bond length averages each kind of bond's median, and leaves out bonds to hydrogen. The formation energy is from the elements' crystals and molecules, whose runs had their own cutoff and k-meshes, with no correction. The electrons' responses are plain r²SCAN's. The spectrum is of independent electrons on a finer mesh, with the empty bands raised by HSE06's shift. The index is at 633 nm, from ε∞ in a finite field, with that spectrum's dispersion. A defect's absorption can pull a cell's index below √ε∞.", "check_against_measurements": {"summary": "Against measurements on deposited films, at their measured densities, this method's mean error, and its root-mean-square error in a change, were: Young's modulus 15% high and 31% (9 cases, and 4 with no value); index 31% high and 76% (10 cases, and 7 with no value); dielectric constant κ 4% low and 23% (13 cases, and 1 with no value). Over amorphous materials of all sorts, they were 1% high and 2% for 50 bond lengths, and 1% high and 13% for 53 coordination numbers. The index did no better than predicting no change. No formation energy or thermal conductivity was compared.", "properties": {"Young's modulus": {"bar": "missed, with an error in a change of 31%, against a bar of 22% and 143% for predicting no change", "least_change_taken_as_resolved": "37%"}, "dielectric constant κ": {"bar": "missed, with an error in a change of 23%, against a bar of 15% and 40% for predicting no change", "least_change_taken_as_resolved": "27%"}, "mean bond length": {"bar": "missed, with an error in a change of 2.7% among films, against a bar of 2% and 22% for predicting no change", "least_change_taken_as_resolved": "4%"}, "mean coordination number": {"bar": "missed, with an error in a change of 13% (15% among films), against a bar of 10% and 69% for predicting no change", "least_change_taken_as_resolved": "17%"}}, "failed": {"refractive index": "an error in a change of 76%, against a bar of 3.5% and 18% for predicting no change"}}, "atoms_in_the_cell": {"N": 32, "Si": 65}, "density_g_per_cm3": 2.565, "youngs_modulus_gpa": 153.724, "mean_coordination": 3.67, "mean_bond_length_angstrom": 2.046, "formation_energy_ev_per_atom": -0.438, "pressure_gpa": -3.013, "bulk_modulus_gpa": 94.407, "shear_modulus_gpa": 62.56, "hse06_gap_between_levels_at_gamma_ev": 0.394, "failures": ["It gave no response to a field. Its ε∞ was very uneven or far too large, as a level in the gap can make it, and is left out."], "structure_from_the_learned_potential": {"cubic_cell_side_angstrom": 11.375, "positions_angstrom": {"N": [[10.256, 3.823, 1.259], [10.111, 10.126, 8.148], [9.999, 10.225, 2.725], [0.204, 6.145, 7.73], [10.461, 11.225, 5.55], [9.205, 6.782, 9.03], [6.742, 2.03, 5.386], [9.251, 1.234, 1.021], [7.712, 10.12, 1.127], [9.429, 2.268, 9.695], [9.763, 8.992, 10.689], [11.089, 1.739, 7.523], [7.87, 3.143, 2.907], [11.183, 0.02, 10.555], [7.266, 8.089, 10.326], [7.605, 8.945, 7.569], [11.078, 8.447, 6.049], [0.252, 3.941, 9.705], [8.265, 0.46, 7.098], [2.098, 8.067, 7.276], [9.818, 4.133, 7.536], [1.24, 10.681, 7.162], [6.707, 6.197, 8.153], [9.429, 2.453, 5.299], [8.7, 9.257, 4.967], [1.085, 9.481, 9.625], [1.274, 6.44, 4.993], [7.583, 3.258, 0.197], [0.121, 6.588, 10.576], [7.827, 10.784, 9.737], [6.359, 10.526, 5.471], [8.37, 0.492, 3.579]], "Si": [[8.768, 2.904, 1.41], [3.961, 5.583, 7.207], [4.107, 8.489, 4.612], [0.113, 3.248, 0.06], [4.097, 6.567, 2.192], [9.932, 4.058, 5.756], [8.82, 11.238, 1.966], [2.397, 1.896, 5.309], [7.778, 2.807, 9.905], [10.703, 5.287, 2.14], [9.405, 10.666, 4.298], [7.664, 7.562, 8.678], [2.32, 7.248, 3.762], [9.052, 6.84, 1.538], [4.065, 1.148, 3.826], [9.803, 1.182, 6.439], [3.212, 0.992, 1.641], [5.879, 3.102, 0.628], [5.045, 0.401, 8.162], [4.507, 3.544, 3.944], [6.299, 6.796, 11.068], [9.844, 5.889, 7.681], [3.084, 5.133, 0.55], [6.564, 0.686, 9.889], [11.071, 10.053, 6.682], [0.398, 4.999, 4.368], [3.227, 1.865, 8.718], [1.166, 8.334, 2.035], [1.523, 10.932, 10.563], [2.111, 3.093, 1.334], [6.356, 5.678, 6.48], [6.662, 0.605, 6.379], [2.092, 3.556, 3.666], [1.33, 1.04, 7.259], [3.648, 3.257, 6.815], [0.841, 7.223, 6.521], [6.359, 4.128, 2.624], [3.778, 7.946, 6.835], [3.156, 5.851, 9.478], [0.789, 5.602, 9.294], [8.71, 6.027, 5.617], [9.856, 7.952, 4.868], [6.16, 7.261, 4.658], [4.483, 3.808, 10.087], [10.315, 8.511, 2.616], [4.345, 9.496, 8.551], [6.572, 4.963, 9.442], [5.788, 3.425, 5.908], [8.424, 10.433, 8.134], [2.397, 10.192, 1.233], [9.873, 7.225, 10.604], [2.049, 9.525, 8.202], [10.564, 3.033, 8.621], [0.975, 6.382, 0.726], [10.295, 1.385, 10.996], [7.233, 9.047, 5.821], [8.074, 2.065, 4.24], [6.033, 10.255, 1.728], [4.299, 7.812, 10.285], [6.622, 6.434, 2.253], [10.802, 9.936, 9.701], [5.301, 10.496, 4.077], [4.245, 8.735, 1.07], [5.324, 0.804, 0.59], [8.094, 9.515, 10.904]]}}, "structure_relaxed_by_dft": {"cubic_cell_side_angstrom": 11.375, "positions_angstrom": {"N": [[10.268, 3.829, 1.234], [10.116, 10.126, 8.142], [9.982, 10.23, 2.727], [0.204, 6.15, 7.76], [10.444, 11.223, 5.547], [9.169, 6.764, 9.028], [6.727, 2.033, 5.404], [9.247, 1.241, 1.019], [7.717, 10.114, 1.132], [9.424, 2.248, 9.694], [9.757, 8.982, 10.662], [11.085, 1.724, 7.522], [7.885, 3.161, 2.909], [11.191, 0.019, 10.555], [7.252, 8.092, 10.327], [7.592, 8.936, 7.572], [11.059, 8.441, 6.054], [0.242, 3.929, 9.721], [8.251, 0.439, 7.094], [2.097, 8.044, 7.247], [9.827, 4.113, 7.543], [1.251, 10.673, 7.122], [6.656, 6.169, 8.129], [9.412, 2.45, 5.315], [8.678, 9.261, 4.96], [1.112, 9.52, 9.595], [1.231, 6.435, 4.991], [7.588, 3.276, 0.198], [0.098, 6.578, 10.586], [7.834, 10.786, 9.745], [6.343, 10.525, 5.477], [8.355, 0.508, 3.58]], "Si": [[8.775, 2.916, 1.403], [4.074, 5.567, 7.287], [4.097, 8.486, 4.586], [0.124, 3.248, 0.06], [4.088, 6.548, 2.266], [9.985, 4.037, 5.763], [8.811, 11.252, 1.971], [2.392, 1.941, 5.274], [7.782, 2.803, 9.903], [10.7, 5.286, 2.153], [9.384, 10.676, 4.296], [7.633, 7.55, 8.676], [2.284, 7.258, 3.759], [9.043, 6.844, 1.554], [4.077, 1.173, 3.824], [9.783, 1.173, 6.446], [3.229, 1.007, 1.628], [5.889, 3.091, 0.653], [5.038, 0.379, 8.185], [4.547, 3.549, 3.934], [6.282, 6.798, 11.082], [9.851, 5.868, 7.703], [3.036, 5.196, 0.6], [6.567, 0.684, 9.896], [11.064, 10.051, 6.672], [0.431, 4.961, 4.363], [3.155, 1.758, 8.773], [1.15, 8.377, 2.038], [1.537, 10.976, 10.529], [2.123, 3.105, 1.307], [6.525, 5.666, 6.384], [6.641, 0.602, 6.393], [2.167, 3.619, 3.625], [1.316, 1.042, 7.189], [3.659, 3.235, 6.834], [0.813, 7.212, 6.523], [6.386, 4.164, 2.634], [3.779, 7.899, 6.806], [3.143, 5.87, 9.523], [0.799, 5.593, 9.319], [8.795, 6.019, 5.625], [9.847, 7.975, 4.855], [6.113, 7.268, 4.631], [4.515, 3.825, 10.101], [10.31, 8.518, 2.611], [4.361, 9.466, 8.496], [6.569, 4.96, 9.457], [5.806, 3.443, 5.938], [8.424, 10.421, 8.137], [2.402, 10.213, 1.219], [9.842, 7.211, 10.61], [2.06, 9.513, 8.158], [10.566, 3.013, 8.626], [0.943, 6.425, 0.748], [10.291, 1.383, 10.992], [7.213, 9.039, 5.822], [8.07, 2.079, 4.247], [6.041, 10.249, 1.744], [4.305, 7.834, 10.294], [6.623, 6.451, 2.224], [10.808, 9.931, 9.696], [5.286, 10.506, 4.082], [4.232, 8.737, 1.085], [5.343, 0.801, 0.603], [8.093, 9.508, 10.906]]}}, "run_times": ["melt and quenches on learned NEPs in LAMMPS, and an anneal on PET-MAD-S 1.6, 6 runs (97 to 103 atoms): 4,707 to 8,148 s each on 4 vCPUs (AMD EPYC).", "r²SCAN+rVV10 relaxation in VASP, 6 runs (97 to 103 atoms): 244 to 1,604 s each on 16 vCPUs (AMD EPYC, Intel Xeon).", "r²SCAN response to a field in VASP, 4 runs (97 to 103 atoms): 2,100 to 3,584 s each on 16 vCPUs (AMD EPYC).", "r²SCAN+rVV10 force constants in VASP, 4 runs (97 to 103 atoms): 501 to 898 s each on 16 vCPUs (AMD EPYC, Intel Xeon).", "r²SCAN+rVV10 elastic constants in VASP, 6 runs (97 to 103 atoms): 785 to 1,381 s each on 16 vCPUs (AMD EPYC, Intel Xeon).", "HSE06 levels in VASP, 4 runs (97 to 103 atoms): 117 to 188 s each on 16 vCPUs (AMD EPYC, Intel Xeon).", "r²SCAN optical spectrum in VASP, 4 runs (97 to 103 atoms): 412 to 982 s each on 16 vCPUs (AMD EPYC, Intel Xeon).", "r²SCAN response to a field in VASP (again, by damped steps, as the Born charges had missed their sum rule) (97 atoms): 6,382 s on 16 vCPUs (AMD EPYC)."]}